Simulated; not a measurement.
{"formula": "TaW3", "space_group": "R-3m", "property": "Bader charges", "method": {"name": "r²SCAN, with Bader's analysis of the density", "program": "our DFT code", "known_error": "In our tests on over 100 crystals, our DFT code's and VASP's mean charges of an element differed by 0.01 e in the median, and by about 0.3 e at most, in perchlorates, where our DFT code's match a calculation with all the electrons."}, "notes": ["A Bader charge is not an oxidation state: in a salt it's usually smaller, and in an alloy it also counts how the atoms share the space.", "Our own script averages the atoms' charges, and gives any maximum of the density on a bond between two like atoms of a non-metal or metalloid to those atoms.", "Electrons between the atoms, as in an electride, count as an atom's unless the density has a maximum there.", "The values leave out spin–orbit coupling."], "caution": "The crystal's structure or ground state is in some doubt; see the notes after the results.", "structure": {"cell": {"a": 9.03, "c": 2.771}, "sites": [["Ta", "3a", 0, 0, 0], ["W", "9e", 0.5, 0, 0]], "relaxed_in": "r²SCAN", "starting_structure": "a calculated one from the Alexandria database"}, "values": {"mean_charges_e": {"Ta": 0.68, "W": -0.23}, "mean_basin_volumes_Å3": {"Ta": 14.3, "W": 17.0}}, "ground_state": {"method": "r²SCAN", "program": "our DFT code", "energy_above_hull_meV_per_atom": 21, "magnetic_order": "none"}, "notes_on_the_results": {"notes": ["The remaining notes are on the crystal's structure and ground state.", "Another structure of this formula, one from OQMD in space group Immm, lies 16 meV per atom below the crystal."]}, "run_times": {"this_property": ["Our DFT code, r²SCAN single point with Bader charges (4 atoms, 3,456 k-points): 21 s on 4 vCPUs (AMD EPYC)."]}}